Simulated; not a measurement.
{"property": "capture of carriers at a defect's level", "host": "monoclinic HfO₂", "formula": "HfO2", "space_group": "P2_1/c", "defect": "N on a site of O next to Ta on a site of Hf", "symbol": "N_O–Ta_Hf", "level": "(-1/-2)", "lies_on": "site 1 of O's 2 kinds (4 Hf at a mean 2.20 Å in the crystal)", "series": ["Capture at the levels of N_O–Ta_Hf in monoclinic HfO₂", "Capture at the (-1/-2) level of N_O in monoclinic HfO₂, alone and with a neighbouring defect", "Capture at the (-1/-2) level of Ta_Hf in monoclinic HfO₂, alone and with a neighbouring defect"], "method": "Every value is calculated by DFT, and not measured, in our plane-wave PAW DFT code. Each is under its method's name: the screened hybrid HSE06; DD-r²SCAN, which is r²SCAN with a share of 1/ε∞ = 0.22 of unscreened exact exchange; the middle-range hybrid HISS; or plain r²SCAN, whose gap is too narrow. The cell has 144 sites, on r²SCAN's lattice, with one mean-value k-point and smooth cutoffs centred on 510 eV (HSE06 and HISS) and 540 eV (DD-r²SCAN and r²SCAN). Each charge's start came from a search of many sites, shapes and spins in r²SCAN and HSE06, on an earlier build. HSE06 relaxed those starts. To find two states that a downhill path joins, one charge's structure is then given the other charge and relaxed. Each method relaxed both states at those spins, and followed each along the line through the minima, with closed shells kept unpolarised. Lower electronic states were searched for at both minima's structures, and not at the other points. The points take a looser SCF tolerance than the default, which moved a test's energy by under 0.2 meV. Where the carrier leaves its orbital on the defect, the difference of the two curves is extended as a straight line. Levels have Kumagai and Oba's correction (Phys. Rev. B 89, 195205), and count from that method's own band edges. The ions beyond the cell are added, as a second vibration that a point charge displaces, to the relaxation energies, Huang–Rhys factors, light, barriers and cross-sections. Cross-sections follow Alkauskas, Yan and Van de Walle (Phys. Rev. B 90, 075202), on each method's anharmonic curves. All take HSE06's electron–phonon coupling with the bands within 26 meV of the edge, uncorrected for the cell's charge, and a point charge's Sommerfeld factor at HSE06's harmonic mean mass. That analysis is by our own code. There is no spin–orbit coupling, dispersion term, vibrational entropy or narrowing of the gap by vibrations.", "lab_check": {"result": "This kind missed most of the marks that were set before it was compared with measurements. Only its levels passed. The figures are HSE06's, mostly for Si, Ge and GaN, and no gate oxide or silicon nitride was checked.", "levels": "Passed in HSE06 and DD-r²SCAN, and missed in the other two. 55 of 57 were found, and missed by 0.13 eV on average (10% of the gap), and by up to 0.67. DD-r²SCAN's missed by 0.13, HISS's by 0.18 and r²SCAN's by 0.28. Differences within a host missed by 0.14 eV, which is 90% of their mean size, though those over 0.2 eV had the right sign in 93% of pairs. The only three in oxides (Ga₂O₃ and ZnO) were all about 0.4 eV too shallow (34 to 71% of their depth). HSE06's gaps of GaN and AlN are 8% too narrow, and the other hybrids' 5 to 16% too wide. Oxides' gaps may be further off.", "relaxation_energies": "Missed. 20 were too large by 0.17 eV on average (53% of the measured mean), as an offset and not a factor, and the other hybrids' were larger still. In GaN about 0.07 eV of that comes from how the measured ones are defined. Changes within a host were good to 28%, and those over 0.1 eV had the right sign in 96% of pairs. Ten phonon energies were 37% too low, largely as they leave out the ions beyond the cell.", "light": "Missed. All 16 energies were too low, by 0.45 eV on average (17%; DD-r²SCAN's missed by 12% and HISS's by 11%) and by up to 1.3 in ZnO, though changes over 0.2 eV within a host all had the right sign. Ten widths in GaN were within 11% on average, but their order was unreliable.", "cross_sections": "Missed badly. 30 of 44 got a value. The 16 that release under three times their relaxation energy were off by a median factor of 10, and by up to 10⁵. The other 14 were off by a median factor of about 6,000, and by up to 10¹⁰ or more, nearly all too low, as were all 7 at attractive centres.", "barriers": "Missed. The cross-sections' own had a value for only 11, which missed by 0.02 eV on average, or as much as their size. Of the 16 classical barriers on the curves, 8 were under 0.1 eV, and the rest were 0.12 to 2.3 eV. So a high barrier or a small cross-section here doesn't show that the real capture is slow."}, "known_error": "A random sample, of 69 levels of 25 defects, was repeated in HSE06 in a cell about twice as large, at one k-point. In gaps over 2 eV the levels moved by 0.3% of the gap on average, the relaxation energies by 1.5% of their mean and the barriers by 5% of theirs. In narrower gaps those were 1.3%, 7% and 27%, the last mostly in a few cases. Cross-sections typically moved under twofold, but at worst by over 10⁵ (in Ge). By the later, fuller set of those repeats, about one in nine distances between the minima, and one in seven Huang–Rhys factors, moved by 10% or more. Searching 26 crossings in all coordinates changed their barriers by about 20% of their mean, and lowered 5 by over 0.1 eV. In a small cell, VASP's HSE06 repeated 172 sums of the two relaxation energies to 0.3% of their mean in the wider gaps, and to 0.5% in the narrower. In one more it ended in another electronic state, and was 55% higher. A barrier that rests on an extended curve is rough. Searching 61 defects again, with three times the random moves, found a lower state at 7 of their 183 stable charges (4%).", "definitions": "Q is the mass-weighted distance along the straight line from the higher charge's minimum (x = 0) to the lower's (x = 1). A charge's relaxation energy is its energy at the other's structure above its own minimum. Its phonon energy is from the cell's curvature along Q about that minimum, and its Huang–Rhys factor counts the phonons in its relaxation. A barrier on the curves is the least classical energy at which the two states meet, with the carrier at its band's edge. Tunnelling or a crossing off the line can make a real activation energy far lower, and a repulsive centre's field adds to it. Marcus's is (released − λ)²/4λ, for the mean relaxation energy λ, where the two are within twofold. A capture is inverted if it releases more than the final charge's relaxation energy. Light's energies are vertical ones, between the level and that band's edge. They're given where they lie in the gap and both charges keep the carrier on the defect, and don't show that it glows. A width is at half height, for a Gaussian. It takes one vibration along the line for all those in the cell, and so is narrower than they would give wherever soft and stiff ones both take part. A cross-section is for direct capture by many phonons alone, into one final structure, and is the coefficient over √(3kT/m), with the density-of-states mass. It leaves out capture through excited or hydrogen-like states, other vibrations, Auger capture and light, so a real one can be far larger. The carrier is taken to be in its band, though many oxides trap holes by themselves. A host's atom between the sites, with an empty site beside it, has sometimes just swung aside by about 1 Å, with its bonds whole. A small v is a vacancy.", "notes_with_values_in_HSE06_unless_they_name_another_method": ["In this host HSE06 traps a hole with no defect, about 0.11 eV from its band's edge. So a defect binds one only by as much as its level is deeper than that.", "Some of these results are doubtful; see the notes after them."], "band_gap_eV": {"HSE06": 5.72, "DD-r²SCAN": 6.58, "HISS": 6.58, "r²SCAN": 4.59}, "level_above_valence_band_eV": {"HSE06": 5.54, "DD-r²SCAN": 5.95, "HISS": 6.22, "r²SCAN": 4.68}, "distance_between_the_minima_u½Å": {"HSE06": 1.36, "DD-r²SCAN": 1.3, "HISS": 1.28, "r²SCAN": 1.33}, "longest_move_of_an_atom_Å": {"HSE06": 0.09, "DD-r²SCAN": 0.1, "HISS": 0.09, "r²SCAN": 0.09}, "part_of_each_relaxation_energy_from_ions_beyond_the_cell_eV": 0.28, "states": [{"charge": -1, "net_spin_μB": 1, "structure_in_HSE06": "One Ta lies on a 7-fold site of Hf, with 6 O at 2.05 to 2.24 Å and 1 N at 2.12 Å. One N lies on a 4-fold site of O, with 3 Hf at 2.11 to 2.16 Å, 1 Ta at 2.12 Å and 4 O at 2.53 to 2.72 Å. Those two atoms are 2.12 Å apart.", "relaxation_energy_eV": {"HSE06": 0.76, "DD-r²SCAN": 0.82, "HISS": 0.86, "r²SCAN": 0.67}, "phonon_energy_meV": {"HSE06": 47, "DD-r²SCAN": 52, "HISS": 55, "r²SCAN": 42}, "Huang_Rhys_factor": {"HSE06": 14.0, "DD-r²SCAN": 14.0, "HISS": 14.0, "r²SCAN": 12.0}}, {"charge": -2, "net_spin_μB": 2, "structure_in_HSE06": "One Ta lies on a 7-fold site of Hf, with 6 O at 2.12 to 2.24 Å and 1 N at 2.21 Å. One N lies on a 4-fold site of O, with 3 Hf at 2.08 to 2.11 Å, 1 Ta at 2.21 Å and 2 O at 2.61 to 2.69 Å. Those two atoms are 2.21 Å apart.", "relaxation_is_a_rough_one_from_an_extended_curve_in": "r²SCAN", "relaxation_energy_eV": {"HSE06": 0.67, "DD-r²SCAN": 0.74, "HISS": 0.78, "r²SCAN": 0.54}, "phonon_energy_meV": {"HSE06": 43, "DD-r²SCAN": 48, "HISS": 51, "r²SCAN": 38}, "Huang_Rhys_factor": {"HSE06": 12.0, "DD-r²SCAN": 13.0, "HISS": 13.0, "r²SCAN": 10.0}}], "electron_capture": {"reaction": "N_O–Ta_Hf(-1) + e⁻ → N_O–Ta_Hf(-2)", "centre": "repulsive", "energy_released_eV": {"HSE06": 0.18, "DD-r²SCAN": 0.63, "HISS": 0.35, "r²SCAN": -0.09}, "barrier_on_the_curves_eV": {"DD-r²SCAN": 0.01, "HISS": 0.06}, "Marcus's_barrier_eV": {"HSE06": 0.1, "DD-r²SCAN": 0.01, "HISS": 0.07, "r²SCAN": 0.2}, "absorbed_light_that_frees_the_carrier_eV": {"HSE06": 0.94, "DD-r²SCAN": 1.45, "HISS": 1.21, "r²SCAN": 0.58}, "direct_multiphonon_cross_section_at_300_K_cm²": {"HSE06": 4.6e-19, "DD-r²SCAN": 1.3e-17, "HISS": 1.5e-18, "r²SCAN": 4.4e-21}, "its_range_among_the_hybrids_in_decades": 1.5, "in_HSE06": {"coupling_eV_per_u½Å": 0.018, "coupling_taken_at": "N_O–Ta_Hf(-2)", "Sommerfeld_factor_at_300_K": 0.009, "coefficient_at_300_K_cm³_per_s": 4.3e-12, "cross_section_cm²": {"150 K": 5.5e-20, "450 K": 1.5e-18}, "its_activation_energy_near_300_K_eV": 0.08}}, "hole_capture": {"reaction": "N_O–Ta_Hf(-2) + h⁺ → N_O–Ta_Hf(-1)", "centre": "attractive", "energy_released_eV": {"HSE06": 5.54, "DD-r²SCAN": 5.95, "HISS": 6.22, "r²SCAN": 4.68}, "barrier_rests_on_an_extended_curve_in": "HSE06, DD-r²SCAN, HISS and r²SCAN", "barrier_on_the_curves_eV": {"HSE06": "over 2.5", "DD-r²SCAN": "over 2.5", "HISS": "over 2.5", "r²SCAN": "over 2.5"}, "Marcus's_barrier_eV": {"HSE06": "over 2.5", "DD-r²SCAN": "over 2.5", "HISS": "over 2.5", "r²SCAN": "over 2.5"}, "emitted_light_eV": {"HSE06": 4.77, "DD-r²SCAN": 5.13, "HISS": 5.37, "r²SCAN": 4.01}, "its_width_at_0_K_eV": {"HSE06": 0.51, "DD-r²SCAN": 0.54, "HISS": 0.56, "r²SCAN": 0.48}, "doubts_on_the_cross_section": "In HSE06 the capture releases over three times its relaxation energy, where one vibration gives far too little, and other routes usually take over. An attractive centre often captures much faster through its hydrogen-like states.", "direct_multiphonon_cross_section_at_300_K_cm²": {"HSE06": "under 1e-24", "DD-r²SCAN": "under 1e-24", "HISS": "under 1e-24", "r²SCAN": "under 1e-24"}, "in_HSE06": {"coupling_eV_per_u½Å": 0.0069, "coupling_taken_at": "N_O–Ta_Hf(-1)", "Sommerfeld_factor_at_300_K": 30.0}}, "agreement_between_methods": {"the_level_lies": {"in the gap's upper half": "HSE06, DD-r²SCAN and HISS", "outside the gap": "r²SCAN"}, "the_lower_barrier_on_the_curves_is": {"the electron's": "HSE06, DD-r²SCAN, HISS and r²SCAN"}, "the_electron's_capture_is": {"not inverted": "HSE06, DD-r²SCAN, HISS and r²SCAN"}, "the_hole's_capture_is": {"inverted": "HSE06, DD-r²SCAN, HISS and r²SCAN"}, "range_of_λ_among_the_hybrids_as_percent_of_its_mean": 14}, "atoms_in_HSE06": {"orbital_that_takes_the_carrier": "By Löwdin's projections at x = 0.5 and one k-point, which can make like atoms differ, it has 66% on Ta1 (mostly d), and 3% on the half of the atoms that is furthest from the defect.", "bonds_and_near_distances_that_change_most_Å_from_-1_to_-2": ["Ta1–N1 2.123 → 2.207", "O1–Ta1 2.046 → 2.117", "Hf4–O4 2.202 → 2.131", "Hf3–N1 2.164 → 2.102", "O2–Ta1 2.083 → 2.138", "O4–Ta1 2.159 → 2.213"], "columns": "atom | place at x = 0, in Å from the defect's middle | move to x = 1, in Å | moments at x = 0 and 1, in μB | Bader charges likewise", "nearest_atoms": ["Ta1 | -0.52 0.48 -0.79 | 0.04 0.02 -0.01 | 0.66 1.24 | 2.64 2.26", "N1 | 0.52 -0.48 0.79 | 0.07 -0.05 0.04 | 0.02 0.06 | -1.76 -1.79", "O1 | -1.81 -0.94 -0.08 | -0.01 -0.04 0.01 | 0.03 0.05 | -1.34 -1.35", "O2 | -1.28 -0.12 -2.63 | -0.02 -0.03 -0.03 | 0.01 0.02 | -1.35 -1.35", "O3 | -2.28 1.59 -1.05 | 0.01 0.03 -0.02 | 0.02 0.02 | -1.35 -1.35", "Hf1 | 1.19 0.93 2.20 | -0.01 -0.01 -0.01 | 0.01 0.03 | 2.72 2.70", "Hf2 | -0.98 -1.60 1.79 | 0.00 0.02 -0.02 | 0.02 0.04 | 2.71 2.70", "O4 | 0.04 2.04 0.60 | -0.01 0.05 0.05 | 0.02 0.05 | -1.40 -1.41", "Hf3 | 1.58 -2.00 -0.34 | -0.01 0.02 0.00 | 0.02 0.08 | 2.73 2.69", "O5 | 1.05 -0.58 -1.85 | 0.06 -0.02 -0.03 | 0.03 0.04 | -1.40 -1.41", "O6 | 0.50 2.06 -2.00 | 0.02 0.04 -0.01 | 0.02 0.03 | -1.40 -1.41", "O7 | 0.12 -0.59 3.47 | -0.01 0.01 0.02 | 0.00 0.00 | -1.41 -1.41", "O8 | 0.06 -3.21 0.62 | 0.00 -0.01 0.00 | 0.00 0.00 | -1.41 -1.41", "Hf4 | -1.00 3.55 1.81 | 0.01 0.00 0.01 | 0.01 0.01 | 2.77 2.76"]}, "curves_in_HSE06": {"columns": "x | Q in u½Å | the cell's energy in eV above its own minimum, of N_O–Ta_Hf(-1) | of N_O–Ta_Hf(-2). Brackets mark a point that the curve leaves out, as one charge's electrons are changing their state there or before it, and a dash one that wasn't obtained.", "points": ["-2.68 | -3.64 | 2.777 | –", "-1.73 | -2.35 | 1.330 | –", "-1.12 | -1.52 | 0.594 | –", "-0.54 | -0.73 | 0.140 | (0.641)", "0.00 | 0.00 | 0.000 | 0.386", "0.25 | 0.34 | 0.030 | 0.223", "0.50 | 0.68 | 0.120 | 0.101", "0.75 | 1.02 | 0.270 | 0.026", "1.00 | 1.36 | 0.478 | 0.000", "1.59 | 2.16 | 1.195 | 0.145", "2.19 | 2.98 | 2.253 | 0.604", "2.80 | 3.81 | (3.651) | 1.401", "3.45 | 4.69 | – | 2.599"]}, "host_crystal": {"primitive_cell_Å": ["5.1136 0.0000 -0.0068", "0.0000 5.1816 0.0000", "-0.8647 0.0000 5.2237"], "supercell_matrix": [[-1, 2, -1], [1, 2, 1], [2, -1, -1]], "nearest_image_Å": 12.4, "means_over_directions_in_r²SCAN": {"optical_permittivity": 4.55, "static_permittivity": 17.6, "mean_longitudinal_optical_phonon_meV": 83}, "masses_of_one_band_and_valley_in_HSE06": {"electron": {"density_of_states": 1.6, "harmonic_mean": 1.3}, "hole": {"density_of_states": 3.1, "harmonic_mean": 2.7}}}, "notes_on_the_results": {"notes_with_values_in_HSE06_unless_they_name_another_method": ["In the search for starts this pair at -2 lay above its separated parts at every Fermi level, so there it isn't bound, and would last only while they can't move.", "In r²SCAN the level lies outside the gap, so one of the two charges would give up its carrier to a band."]}, "run_times": ["HSE06 relaxation and search for lower electronic states in our DFT code, 3 runs (144 atoms): 39 to 49 s each on one H100.", "HSE06 in our DFT code: both charges' relaxations, the points of both curves, and the searches for lower electronic states (144 atoms): 354 s on one H100.", "HSE06 relaxation of the perfect supercell, and band edges in the primitive cell, in our DFT code (144 atoms): 19 s on one H200.", "HSE06 electron–phonon couplings with the band edges in our DFT code (144 atoms): 233 s on one H100.", "DD-r²SCAN in our DFT code: both charges' relaxations, the points of both curves, and the searches for lower electronic states (144 atoms): 438 s on one H100.", "DD-r²SCAN relaxation of the perfect supercell, and band edges in the primitive cell, in our DFT code (144 atoms): 17 s on one H200.", "HISS in our DFT code: both charges' relaxations, the points of both curves, and the searches for lower electronic states (144 atoms): 426 s on one H100.", "HISS relaxation of the perfect supercell, and band edges in the primitive cell, in our DFT code (144 atoms): 49 s on one H200.", "r²SCAN in our DFT code: both charges' relaxations, the points of both curves, and the searches for lower electronic states (144 atoms): 1,502 s on 32 vCPUs (Intel Xeon 6975P-C).", "r²SCAN relaxation of the perfect supercell, and band edges in the primitive cell, in our DFT code (144 atoms): 20 s on 32 vCPUs (AMD EPYC)."]}